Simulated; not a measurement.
{"formula": "Na3Cd2USe6", "space_group": "C2/m", "property": "relaxed structure and formation energy", "method": {"name": "r²SCAN+rVV10", "program": "dft", "known_error": "On compounds of Pa to Cm in our tests, with or without rVV10, it missed over 50 measured formation enthalpies by 0.07 to 0.08 eV per atom and 147 volumes by 2.2% on average. Its competing phases and elements may have used any of our builds. Put on one zero, their energies agreed within 0.13 meV per atom in nine of ten, but about one magnetic run in fifty ended in another state."}, "notes": ["A learned potential took the relaxation's first steps, and DFT finished it. No distortion of lower symmetry was looked for, except any that an order of spins or orbitals brings, so the crystal may be unstable against one.", "The values with spin–orbit coupling rest on a further run, with no atom moved and the spins started along c. All the others leave it out. With Pa to Cm we haven't tested the coupling's effect on the formation energy against measurement, and it can differ much between functionals and between programs.", "The hull is built from a list of measured and predicted phases of these elements, in the same method. Most of those were relaxed by a learned potential and then loosely by DFT, which in a few left the potential's cell as it was.", "In our tests the cohesive energies of Th to Cm missed by up to 1 eV per atom.", "A label such as Na1 counts that element's sites, in the structure's order.", "The formation energy is relative to bcc Na, hcp Cd, α-U and trigonal Se.", "Our list of phases has no other structure of this formula, so none was compared.", "A partly filled 5f shell has several states in r²SCAN, and a calculation can end in one that is up to 0.1 eV per atom above the lowest, with another gap and another ranking of the magnetic orders.", "The moments on uranium are the spins alone, without the orbital moment, which opposes the spin and is usually as large or larger. The real moments on uranium, and their order, may be quite different, or they may vanish.", "Uranium has no stable isotope, so this crystal is radioactive.", "Its gap is called direct or indirect in the zone of the magnetic cell, which is twice as large as the crystal's primitive cell and folds its bands. r²SCAN puts the filled 5f levels of uranium too high and the empty ones too low, so the real gap may be much wider than r²SCAN's.", "r²SCAN+rVV10 can choose the wrong magnetic order, or give one to a crystal that really has none."], "structure": {"cell": {"a": 6.949, "b": 12.038, "c": 7.303, "beta": 108.48}, "sites": [["Na", "2a", 0, 0, 0], ["Na", "4g", 0, 0.3307, 0], ["Cd", "4h", 0, 0.1663, 0.5], ["U", "2d", 0, 0.5, 0.5], ["Se", "4i", 0.2514, 0, 0.731], ["Se", "8j", 0.24, 0.3369, 0.7318]], "relaxed_in": "r²SCAN+rVV10", "before_relaxation": {"source": "a calculated one from the Alexandria database", "space_group": "C2/m", "cell": {"a": 7.032, "b": 12.181, "c": 7.434, "beta": 108.41}, "sites": [["Na", "2a", 0, 0, 0], ["Na", "4g", 0, 0.3301, 0], ["Cd", "4h", 0, 0.166, 0.5], ["U", "2d", 0, 0.5, 0.5], ["Se", "4i", 0.2527, 0, 0.7287], ["Se", "8j", 0.2382, 0.3378, 0.7293]]}}, "values": {"formation_energy_eV_per_atom": -1.184, "energy_above_hull_meV_per_atom": 8, "cohesive_energy_eV_per_atom": 3.54, "band_gap_eV": 1.18, "gap_is_direct": false, "least_direct_gap_eV": 1.27, "density_g_per_cm3": 5.76, "volume_Å3_per_atom": 24.14, "magnetic_order": "antiferromagnetic", "kind_of_order_is_decided_in_this_method": true, "net_moment_μB_per_formula_unit": 0.0, "formation_energy_with_spin_orbit_eV_per_atom": -1.192, "band_gap_with_spin_orbit_eV": 1.14, "dimensions_of_bonding": 3, "is_polar": false, "nearest_neighbours_Å": {"U–Se": 2.77, "Cd–Se": 2.83, "Na–Se": 2.95}, "neighbours": {"Na1": "6 Se (4 at 2.95 and 2 at 3.01 Å) [NaSe₆ octahedron, angles 83 to 97°]", "Na2": "6 Se (2 at 2.95, 2 at 2.97 and 2 at 2.99 Å) [NaSe₆ octahedron, angles 83 to 96°]", "Cd": "6 Se (2 at 2.83 and 4 at 2.84 Å) [CdSe₆ octahedron]", "U": "6 Se (2 at 2.77 and 4 at 2.78 Å) [USe₆ octahedron]", "Se1": "1 U at 2.77 Å, 2 Cd at 2.83 Å and 3 Na (2 at 2.97 and 1 at 3.01 Å)", "Se2": "1 U at 2.78 Å, 2 Cd at 2.84 Å and 3 Na (2 at 2.95 and 1 at 2.99 Å)"}, "shortest_distances_of_other_pairs_Å": {"Na–Na": 3.98}, "lowest_mixture_of_other_formulas": [{"formula": "Na3USe4", "space_group": "P2/c", "share_of_atoms": 0.667, "formation_energy_eV_per_atom": -1.425, "structure_is_from": "Alexandria"}, {"formula": "CdSe", "space_group": "P6_3mc", "share_of_atoms": 0.333, "formation_energy_eV_per_atom": -0.726, "structure_is_from": "the Materials Project"}], "energy_above_that_mixture_meV_per_atom": 8}, "notes_on_the_results": {"notes": ["Through its 6 Se, each Na shares edges with 6 Na, 4 Cd and 2 U, and corners with 4 Cd and 2 U. Through its 6 Se, Cd shares edges with 6 Na, 3 Cd and 3 U, and corners with 6 Na. Through its 6 Se, U shares edges with 6 Na and 6 Cd, and corners with 6 Na."]}, "run_times": {"relaxation_and_ground_state": ["The learned potential PET-OMat, first guess at the structure, which DFT may not use (12 atoms): 8 s on 4 vCPUs (AMD EPYC).", "r²SCAN+rVV10 single point, 5 runs (12 atoms): from 13 s (36 k-points, light settings) to 32 s (48 k-points, spin-polarised, light settings) on 4 vCPUs (Intel Xeon), summing to 2.1 min.", "r²SCAN+rVV10 single point, 8 runs (spin-polarised): from 7 s (24 atoms, 18 k-points, light settings) to 2.7 min (24 atoms, 80 k-points) on 16 vCPUs, summing to 4.9 min.", "r²SCAN+rVV10 relaxation (12 atoms, 40 k-points, spin-polarised, 6 steps): 1.8 min on 16 vCPUs (Intel Xeon).", "r²SCAN+rVV10 single point with band energies, 4 runs (24 atoms, spin-polarised): from 22 s (12 k-points, bands at 12 k-points) to 1.8 min (80 k-points, bands at 49 k-points) on 16 vCPUs (Intel Xeon), summing to 4.0 min.", "r²SCAN+rVV10+SOC single point with band energies (24 atoms, 12 k-points, bands at 12 k-points): 2.0 min on 16 vCPUs (Intel Xeon).", "Together these used 3.6 vCPU-hours."]}}